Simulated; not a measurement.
{"series": "Sb on In's site in different crystals, at a charge of +2, as a scatterer of heat", "what_changes": "the host, in order of its own conductivity", "about": "These values are gathered from the members' own records, and the series may have further members that aren't given here. A pair of members is compared in the methods that have both. The methods disagree on it if two put it in opposite orders, each by more than any stated margin, and it's otherwise too close to tell if one is within that margin. Signs are counted likewise. A percentage is null where the mean size is within the margin. Agreement between methods doesn't show that they're right.", "quantities": [{"quantity": "the thermal resistivity that 1e20 defects per cm³ add at 300 K, in m K/kW", "methods_and_checks": ["Each value is from VASP's force constants in that method, our T-matrix for one defect, and phono3py's Boltzmann equation, with our own sum over the three lowest branches. HSE06 and PBEsol take part of their force constants from r²SCAN, so the three aren't independent. Scattering by free carriers is left out, and for dopants that give them the measured added resistivity is typically four times r²SCAN's. For other impurities r²SCAN's is typically off by a factor of 1.6, either way. Both missed our pass mark of 1.5. Defects nearly always lower the conductivity, so the tally of signs says little here."], "members": [{"member": "In2O3", "note": "It's at 8a (0, 0, 0).", "r²SCAN": 3.61, "HSE06": 3.74, "PBEsol": 3.78}, {"member": "ordered InGaZnO4", "r²SCAN": 4.1, "HSE06": 4.16, "PBEsol": 4.18}, {"member": "InAs", "r²SCAN": 9.2, "HSE06": 7.89, "PBEsol": 11.7}, {"member": "InP", "r²SCAN": 8.93, "HSE06": 8.26, "PBEsol": 9.96}, {"member": "InN", "r²SCAN": 4.44, "HSE06": 4.33, "PBEsol": 4.37}], "agreement": {"all methods": {"on_each_member's_sign": {"agree": 5, "disagree": 0}, "on_each_pair's_order": {"agree": 9, "disagree": 1}}, "HSE06 against r²SCAN": {"on_each_member's_sign": {"agree": 5, "disagree": 0}, "on_each_pair's_order": {"agree": 9, "disagree": 1}, "mean_difference": -0.38, "mean_absolute_difference_as_percent_of_the_mean_size": 7.5, "mean_absolute_difference_in_changes_between_members_as_percent_of_their_mean_size": 22.5}, "PBEsol against r²SCAN": {"on_each_member's_sign": {"agree": 5, "disagree": 0}, "on_each_pair's_order": {"agree": 10, "disagree": 0}, "mean_difference": 0.742, "mean_absolute_difference_as_percent_of_the_mean_size": 12.7, "mean_absolute_difference_in_changes_between_members_as_percent_of_their_mean_size": 38.0}}}, {"quantity": "the fall in the conductivity, as a mean over directions, at 300 K with 1e20 defects per cm³, in per cent", "methods_and_checks": ["Each value is from VASP's force constants in that method, our T-matrix for one defect, and phono3py's Boltzmann equation, with our own sum over the three lowest branches. HSE06 and PBEsol take part of their force constants from r²SCAN, so the three aren't independent. Scattering by free carriers is left out, and for dopants that give them the measured added resistivity is typically four times r²SCAN's. For other impurities r²SCAN's is typically off by a factor of 1.6, either way. Both missed our pass mark of 1.5. Defects nearly always lower the conductivity, so the tally of signs says little here."], "members": [{"member": "In2O3", "note": "It's at 8a (0, 0, 0).", "r²SCAN": 4.4, "HSE06": 4.4, "PBEsol": 4.4}, {"member": "ordered InGaZnO4", "r²SCAN": 9.2, "HSE06": 9.6, "PBEsol": 8.9}, {"member": "InAs", "r²SCAN": 18.9, "HSE06": 18.3, "PBEsol": 20.1}, {"member": "InP", "r²SCAN": 36.2, "HSE06": 36.7, "PBEsol": 34.3}, {"member": "InN", "r²SCAN": 33.6, "HSE06": 35.6, "PBEsol": 32.2}], "agreement": {"margin": 1.0, "all methods": {"on_each_member's_sign": {"agree": 5, "disagree": 0}, "on_each_pair's_order": {"agree": 10, "disagree": 0}}, "HSE06 against r²SCAN": {"on_each_member's_sign": {"agree": 5, "disagree": 0}, "on_each_pair's_order": {"agree": 10, "disagree": 0}, "mean_difference": 0.46, "mean_absolute_difference_as_percent_of_the_mean_size": 3.4, "mean_absolute_difference_in_changes_between_members_as_percent_of_their_mean_size": 6.5}, "PBEsol against r²SCAN": {"on_each_member's_sign": {"agree": 5, "disagree": 0}, "on_each_pair's_order": {"agree": 10, "disagree": 0}, "mean_difference": -0.48, "mean_absolute_difference_as_percent_of_the_mean_size": 4.7, "mean_absolute_difference_in_changes_between_members_as_percent_of_their_mean_size": 8.6}}}, {"quantity": "the guest's mean stiffness against being moved alone, as a change in per cent from that of the atom that it replaces", "methods_and_checks": ["Each value is from VASP's force constants in that method, our T-matrix for one defect, and phono3py's Boltzmann equation, with our own sum over the three lowest branches. HSE06 and PBEsol take part of their force constants from r²SCAN, so the three aren't independent. Scattering by free carriers is left out, and for dopants that give them the measured added resistivity is typically four times r²SCAN's. For other impurities r²SCAN's is typically off by a factor of 1.6, either way. Both missed our pass mark of 1.5."], "members": [{"member": "In2O3", "note": "It's at 8a (0, 0, 0).", "r²SCAN": 106.0, "HSE06": 115.0, "PBEsol": 102.0}, {"member": "ordered InGaZnO4", "r²SCAN": 101.0, "HSE06": 110.0, "PBEsol": 98.0}, {"member": "InAs", "r²SCAN": 21.0, "HSE06": 28.0, "PBEsol": 20.0}, {"member": "InP", "r²SCAN": 26.0, "HSE06": 34.0, "PBEsol": 25.0}, {"member": "InN", "r²SCAN": 83.0, "HSE06": 91.0, "PBEsol": 80.0}], "agreement": {"margin": 2.0, "all methods": {"on_each_member's_sign": {"agree": 5, "disagree": 0}, "on_each_pair's_order": {"agree": 10, "disagree": 0}}, "HSE06 against r²SCAN": {"on_each_member's_sign": {"agree": 5, "disagree": 0}, "on_each_pair's_order": {"agree": 10, "disagree": 0}, "mean_difference": 8.2, "mean_absolute_difference_as_percent_of_the_mean_size": 12.2, "mean_absolute_difference_in_changes_between_members_as_percent_of_their_mean_size": 2.0}, "PBEsol against r²SCAN": {"on_each_member's_sign": {"agree": 5, "disagree": 0}, "on_each_pair's_order": {"agree": 10, "disagree": 0}, "mean_difference": -2.4, "mean_absolute_difference_as_percent_of_the_mean_size": 3.6, "mean_absolute_difference_in_changes_between_members_as_percent_of_their_mean_size": 3.3}}}]}